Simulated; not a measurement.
{"material": "W(110) on HfO₂(001) (tetragonal zirconia structure)", "family": "metal films on oxides and halides", "design": {"metal": "W(110)", "substrate": "t-HfO2(001)"}, "interface": "W(110) on HfO₂(001) (tetragonal zirconia structure)", "metal_structure": "bcc", "model": "A clean film on a clean face, at 0 K. It is strained to a common cell with at least six of its atoms to a layer, and never to a smaller one or a multiple of that, even where the two lattices match, so it usually meets the face at many different sites. The work of adhesion is the work to part them, or twice the metal's surface energy if that is less. The contact angle follows from it by the Young–Dupré equation.", "method": "r²SCAN+rVV10 with PAW at 450 eV, in the DFT code. The learned potential PET-MAD searched for the face's reconstruction and the film's placing, and DFT relaxed the lowest that it found, with the ceramic's lower half held and the film's outer layers rigid. There is no dipole correction. Each material's crystal and surface energy, and an insulator's band edges, were calculated once beforehand, and aren't among this design's timed runs.", "check_against_measurements": {"summary": "The work of adhesion was compared with published wetting, mostly read at second hand (Harding 1970, Ogino 1973, Li 1992, Gladkikh 2015, and others). Nearly all is of liquid drops, whose works were divided by 0.78, the median ratio of the liquids' measured tensions to the calculated surface energies. On 46 pairs, changes were 0.73 J/m² off, against 0.84 for predicting none, but changes of substrate alone were no better than predicting none, and Fe, Co and Ni on silica came out about 1 J/m² too low. So the least change is supported only for a change of metal. A single contact angle, fitted to all pairs, does better, at 0.60. Pairs that reacted in the laboratory were left out, though some are allowed here, such as Ti on MgO. The angle was not scored, and the height and the barrier are unchecked. Three pairs that were found later, on Y₂O₃ and BaTiO₃, were missed by 0.4 to 0.6 J/m², and leave those figures nearly as they are. Only 16 of the listed crystals were compared, so the rest are unchecked, as are films of Sb, Bi and compounds.", "properties": {"work of adhesion": {"bar": "missed, with an error in a change of 0.73 J/m² where at most 0.45 was allowed, and 73% of signs right where 80% were needed", "least_change_taken_as_resolved": "0.8 J/m²"}}, "failed": {"a work of adhesion's change between two substrates": "an error in a change of 0.68 J/m², against a bar of 0.45 and 0.60 for predicting no change"}}, "work_of_adhesion_J_per_m2": 2.15, "work_to_part_J_per_m2": 2.15, "work_to_part_before_sides_relax_J_per_m2": 3.03, "work_to_part_by_PET_MAD_J_per_m2": 1.45, "given_back_as_sides_relax_J_per_m2": {"film": 0.19, "ceramic": 0.68}, "contact_angle_degrees": 117, "metal_surface_energy_J_per_m2": 3.91, "ceramic_surface_energy_mean_of_both_faces_J_per_m2": 1.74, "first_layer_above_highest_ceramic_atom_angstrom": 1.71, "first_layer_to_nearest_ceramic_atom": {"W–O": {"least_angstrom": 2.06, "mean_angstrom": 2.28, "film_atoms": 9, "film_atoms_near_the_least": 8, "near_means_within_angstrom": 0.35}, "W–Hf": {"least_angstrom": 2.92, "mean_angstrom": 3.13, "film_atoms": 9, "film_atoms_near_the_least": 6, "near_means_within_angstrom": 0.35}}, "in_the_top_angstrom_of_a_cell_of_the_bare_face": "1 O and 1 Hf", "area_angstrom2": 63.7, "film_principal_strains": [0.0305, -0.0284], "angle_as_laid_between_film_shortest_in_plane_bond_and_face_shortest_repeat_degrees": 8.1, "k_mesh": [3, 3, 1], "electron_barrier_with_HSE06_edges_eV": 2.1, "ceramic_HSE06_gap_on_its_mesh_eV": 6.36, "barrier_range_over_the_middle_atoms_eV": 0.39, "barrier_definition": "The bulk's HSE06 conduction edge, lined up on the electrostatic potential at the slab's middle atoms, less the slab's r²SCAN+rVV10 Fermi level. The range is the span of those atoms' line-ups. That span is between single sites of a thin, relaxed slab, and isn't the mean's error. In 173 test designs the innermost atoms alone moved the mean by at most about 0.25 eV.", "bulk_HSE06_and_r2SCAN_edges_seconds_on_16_CPUs": 11, "structure_relaxed_by_PET_MAD": {"cell_angstrom": [[3.569, 7.137, 0.0], [-7.137, 3.569, 0.0], [0.0, 0.0, 29.243]], "elements": ["O", "O", "O", "O", "O", "Hf", "Hf", "Hf", "Hf", "Hf", "O", "O", "O", "O", "O", "O", "O", "O", "O", "O", "Hf", "Hf", "Hf", "Hf", "Hf", "O", "O", "O", "O", "O", "O", "O", "O", "O", "O", "Hf", "Hf", "Hf", "Hf", "Hf", "O", "O", "O", "O", "O", "O", "O", "O", "O", "O", "Hf", "Hf", "Hf", "Hf", "Hf", "O", "O", "O", "O", "O", "W", "W", "W", "W", "W", "W", "W", "W", "W", "W", "W", "W", "W", "W", "W", "W", "W", "W", "W", "W", "W", "W", "W", "W", "W", "W", "W", "W", "W", "W", "W", "W", "W", "W", "W", "W"], "positions_angstrom": [[-1.844, 3.571, 5.5], [-1.844, 7.14, 5.5], [-5.413, 3.571, 5.5], [1.724, 3.571, 5.5], [1.724, 7.14, 5.5], [-3.631, 3.571, 6.44], [-3.631, 7.139, 6.44], [3.506, 7.139, 6.44], [-0.062, 3.571, 6.44], [-0.062, 7.139, 6.44], [-3.628, 5.355, 7.374], [-3.628, 8.924, 7.374], [-0.059, 1.786, 7.374], [-0.059, 5.355, 7.374], [-0.059, 8.924, 7.374], [-1.828, 3.57, 8.092], [-1.828, 7.139, 8.092], [-5.396, 3.57, 8.092], [1.741, 3.57, 8.092], [1.741, 7.139, 8.092], [-1.78, 5.355, 9.068], [-1.78, 8.923, 9.068], [-5.349, 5.355, 9.068], [1.788, 5.355, 9.068], [-1.78, 1.786, 9.068], [-3.569, 5.353, 10.091], [-3.569, 8.922, 10.091], [-0.0, 1.784, 10.091], [-0.0, 5.353, 10.091], [-3.569, 1.784, 10.091], [-1.788, 3.559, 10.648], [-1.776, 7.124, 10.699], [-5.344, 3.569, 10.722], [1.791, 3.559, 10.766], [1.805, 7.14, 10.714], [-3.555, 3.515, 11.686], [-3.555, 7.129, 11.699], [-7.123, 3.542, 11.679], [-0.05, 3.491, 11.632], [-0.0, 7.116, 11.654], [-3.387, 5.324, 12.734], [-3.359, 8.928, 12.699], [0.126, 1.758, 12.734], [0.116, 5.288, 12.704], [-0.024, 8.873, 12.654], [-1.72, 3.426, 13.212], [-1.645, 7.098, 13.331], [-5.16, 3.593, 13.404], [2.135, 3.545, 13.472], [1.858, 7.084, 13.355], [-1.613, 5.269, 14.139], [-1.728, 8.902, 14.238], [-5.003, 5.33, 14.401], [1.716, 5.304, 14.378], [-1.509, 1.701, 14.289], [-3.211, 4.619, 15.264], [-3.562, 9.29, 15.322], [0.288, 1.509, 15.364], [-0.015, 4.387, 15.043], [0.154, 8.896, 15.189], [-0.362, 4.794, 17.011], [-0.817, 2.01, 17.161], [2.35, 6.325, 17.065], [-2.868, 5.893, 16.976], [-3.258, 3.122, 16.858], [-0.013, 7.53, 16.886], [1.969, 3.527, 17.236], [-5.686, 4.316, 17.149], [-2.501, 8.606, 17.077], [0.928, 5.557, 19.277], [0.526, 2.762, 19.32], [0.144, -0.034, 19.295], [-1.434, 6.705, 19.246], [-1.849, 3.954, 19.242], [-2.258, 1.167, 19.243], [-3.817, 7.892, 19.292], [-4.214, 5.089, 19.267], [-4.607, 2.329, 19.232], [-0.457, 4.729, 21.508], [-0.853, 1.954, 21.508], [2.319, 6.316, 21.508], [-2.836, 5.919, 21.508], [-3.232, 3.143, 21.508], [-0.06, 7.505, 21.508], [1.922, 3.54, 21.508], [-5.611, 4.333, 21.508], [-2.439, 8.694, 21.508], [0.931, 5.522, 23.743], [0.535, 2.747, 23.743], [0.138, -0.029, 23.743], [-1.448, 6.712, 23.743], [-1.844, 3.936, 23.743], [-2.241, 1.161, 23.743], [-3.827, 7.902, 23.743], [-4.224, 5.126, 23.743], [-4.62, 2.35, 23.743]]}, "structure_relaxed_by_DFT": {"cell_angstrom": [[3.569, 7.137, 0.0], [-7.137, 3.569, 0.0], [0.0, 0.0, 29.243]], "elements": ["O", "O", "O", "O", "O", "Hf", "Hf", "Hf", "Hf", "Hf", "O", "O", "O", "O", "O", "O", "O", "O", "O", "O", "Hf", "Hf", "Hf", "Hf", "Hf", "O", "O", "O", "O", "O", "O", "O", "O", "O", "O", "Hf", "Hf", "Hf", "Hf", "Hf", "O", "O", "O", "O", "O", "O", "O", "O", "O", "O", "Hf", "Hf", "Hf", "Hf", "Hf", "O", "O", "O", "O", "O", "W", "W", "W", "W", "W", "W", "W", "W", "W", "W", "W", "W", "W", "W", "W", "W", "W", "W", "W", "W", "W", "W", "W", "W", "W", "W", "W", "W", "W", "W", "W", "W", "W", "W", "W", "W"], "positions_angstrom": [[-1.844, 3.571, 5.5], [-1.844, 7.14, 5.5], [-5.413, 3.571, 5.5], [1.724, 3.571, 5.5], [1.724, 7.14, 5.5], [-3.631, 3.571, 6.44], [-3.631, 7.139, 6.44], [3.506, 7.139, 6.44], [-0.062, 3.571, 6.44], [-0.062, 7.139, 6.44], [-3.628, 5.355, 7.374], [-3.628, 8.924, 7.374], [-0.059, 1.786, 7.374], [-0.059, 5.355, 7.374], [-0.059, 8.924, 7.374], [-1.828, 3.57, 8.092], [-1.828, 7.139, 8.092], [-5.396, 3.57, 8.092], [1.741, 3.57, 8.092], [1.741, 7.139, 8.092], [-1.78, 5.355, 9.068], [-1.78, 8.923, 9.068], [-5.349, 5.355, 9.068], [1.788, 5.355, 9.068], [-1.78, 1.786, 9.068], [-3.569, 5.353, 10.091], [-3.569, 8.922, 10.091], [0.0, 1.784, 10.091], [0.0, 5.353, 10.091], [-3.569, 1.784, 10.091], [-1.776, 3.555, 10.648], [-1.773, 7.125, 10.689], [-5.342, 3.558, 10.7], [1.792, 3.551, 10.701], [1.81, 7.133, 10.691], [-3.55, 3.492, 11.709], [-3.567, 7.085, 11.686], [-7.118, 3.511, 11.697], [-0.031, 3.475, 11.662], [0.01, 7.094, 11.679], [-3.397, 5.309, 12.7], [-3.445, 8.878, 12.705], [0.094, 1.721, 12.703], [0.089, 5.278, 12.653], [0.025, 8.856, 12.653], [-1.716, 3.419, 13.211], [-1.638, 7.085, 13.338], [-5.196, 3.553, 13.337], [2.021, 3.48, 13.333], [1.831, 7.05, 13.315], [-1.626, 5.244, 14.151], [-1.749, 8.894, 14.251], [-5.073, 5.308, 14.35], [1.812, 5.255, 14.292], [-1.567, 1.674, 14.272], [-3.277, 4.618, 15.19], [-3.55, 9.325, 15.259], [0.243, 1.504, 15.285], [0.038, 4.474, 14.983], [0.121, 8.89, 15.161], [-0.391, 4.806, 16.973], [-0.827, 2.05, 17.095], [2.309, 6.351, 17.025], [-2.903, 5.901, 16.902], [-3.26, 3.151, 16.801], [-0.025, 7.581, 16.886], [1.931, 3.535, 17.128], [-5.706, 4.304, 17.104], [-2.539, 8.63, 17.047], [0.898, 5.572, 19.213], [0.505, 2.78, 19.25], [0.118, -0.014, 19.234], [-1.467, 6.723, 19.182], [-1.871, 3.977, 19.184], [-2.283, 1.19, 19.177], [-3.853, 7.908, 19.217], [-4.232, 5.118, 19.194], [-4.639, 2.353, 19.187], [-0.478, 4.749, 21.442], [-0.874, 1.973, 21.442], [2.298, 6.335, 21.442], [-2.857, 5.938, 21.442], [-3.254, 3.163, 21.442], [-0.082, 7.524, 21.442], [1.901, 3.559, 21.442], [-5.633, 4.352, 21.442], [-2.46, 8.714, 21.442], [0.91, 5.542, 23.678], [0.513, 2.766, 23.678], [0.117, -0.009, 23.678], [-1.469, 6.731, 23.678], [-1.866, 3.956, 23.678], [-2.262, 1.18, 23.678], [-3.848, 7.921, 23.678], [-4.245, 5.145, 23.678], [-4.641, 2.37, 23.678]]}, "run_times": ["search of a film's placings with PET-MAD (96 atoms): 127 s on 16 vCPUs (AMD EPYC).", "r²SCAN+rVV10 relaxation of a slab, 5 runs (36 to 96 atoms): 15 to 501 s each on 16 vCPUs (AMD EPYC, Intel Xeon).", "r²SCAN+rVV10 levels of a slab (96 atoms): 59 s on 16 vCPUs (AMD EPYC)."]}